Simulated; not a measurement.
{"formula": "Ba8RhAg2Au", "space_group": "P2/m", "property": "relaxed structure and formation energy", "method": {"name": "r²SCAN", "program": "dft", "known_error": "On alloys and other crystals with few anions or none in our tests, it missed measured formation enthalpies by 0.05 eV per atom and volumes by 1.5% on average. Its competing phases and elements may have used any of our builds. Put on one zero, their energies agreed within 0.13 meV per atom in nine of ten, but about one magnetic run in fifty ended in another state."}, "notes": ["A learned potential took the relaxation's first steps, and DFT finished it. No distortion of lower symmetry was looked for, except any that an order of spins or orbitals brings, so the crystal may be unstable against one.", "The values with spin–orbit coupling rest on a further run, with no atom moved. All the others leave it out.", "The hull is built from a list of measured and predicted phases of these elements, in the same method. Most of those were relaxed by a learned potential and then loosely by DFT, which in a few left the potential's cell as it was.", "In our tests the cohesive energies of 22 transition metals missed by 0.4 eV per atom on average, and a compound carries its elements' errors in proportion.", "The states at the Fermi level are averaged over about 0.1 eV.", "A label such as Ba1 counts that element's sites, in the structure's order.", "The formation energy is relative to bcc Ba, fcc Rh, fcc Ag and fcc Au.", "Our list of phases has no other structure of this formula, so none was compared."], "values": {"formation_energy_eV_per_atom": -0.286, "energy_above_hull_meV_per_atom": 26, "cohesive_energy_eV_per_atom": 2.86, "band_gap_eV": 0.0, "states_at_fermi_level_per_eV_per_atom": 0.67, "unenhanced_sommerfeld_coefficient_mJ_per_K2_per_mol_of_atoms": 1.58, "density_g_per_cm3": 4.63, "volume_Å3_per_atom": 48.3, "magnetic_order": "none", "formation_energy_with_spin_orbit_eV_per_atom": -0.284, "band_gap_with_spin_orbit_eV": 0.0, "states_at_fermi_level_with_spin_orbit_per_eV_per_atom": 0.67, "dimensions_of_bonding": 3, "is_polar": false, "nearest_neighbours_Å": {"Ba–Rh": 3.06, "Ba–Au": 3.27, "Ba–Ag": 3.34}, "neighbours": {"Ba1": "1 Rh at 3.06 Å and 2 Ag at 3.37 Å", "Ba2": "1 Au at 3.27 Å and 2 Ag at 3.34 Å", "Ba3": "1 Rh at 3.10 Å, 1 Au at 3.31 Å and 1 Ag at 3.40 Å", "Rh": "6 Ba (2 at 3.06 and 4 at 3.10 Å) [octahedron, angles 86 to 94°]", "Ag": "6 Ba (2 at 3.34, 2 at 3.37 and 2 at 3.40 Å) [octahedron, angles 84 to 93°]", "Au": "6 Ba (2 at 3.27 and 4 at 3.31 Å) [octahedron, angles 79 to 101°]"}, "lowest_mixture_of_other_formulas": [{"formula": "Ba4Rh", "space_group": "P3_121", "share_of_atoms": 0.417, "formation_energy_eV_per_atom": -0.199, "structure_is_by_analogy": true}, {"formula": "BaAg", "space_group": "Pnma", "share_of_atoms": 0.333, "formation_energy_eV_per_atom": -0.267, "structure_is_from": "the Materials Project"}, {"formula": "Ba2Au", "space_group": "Fd-3m", "share_of_atoms": 0.25, "formation_energy_eV_per_atom": -0.562, "structure_is_from": "Alexandria"}], "energy_above_that_mixture_meV_per_atom": 26}, "structure": {"cell": {"a": 7.704, "b": 9.608, "c": 7.83, "beta": 89.89}, "sites": [["Ba", "2m", 0.2602, 0, 0.704], ["Ba", "2n", 0.2795, 0.5, 0.6859], ["Ba", "4o", 0.2081, 0.2354, 0.1755], ["Rh", "1a", 0, 0, 0], ["Ag", "2l", 0.5, 0.2423, 0.5], ["Au", "1b", 0, 0.5, 0]], "relaxed_in": "r²SCAN", "before_relaxation": {"source": "a calculated one from the Alexandria database", "space_group": "P2/m", "cell": {"a": 7.689, "b": 9.605, "c": 7.924, "beta": 90.01}, "sites": [["Ba", "2m", 0.2438, 0, 0.6879], ["Ba", "2n", 0.2626, 0.5, 0.6721], ["Ba", "4o", 0.2239, 0.2359, 0.1629], ["Rh", "1a", 0, 0, 0], ["Ag", "2l", 0.5, 0.2428, 0.5], ["Au", "1b", 0, 0.5, 0]]}}, "notes_on_the_results": {"notes": ["No lower state came from starting with parallel spins."]}, "run_times": {"relaxation_and_ground_state": ["The learned potential PET-MAD, first guess at the structure, which DFT may not use (12 atoms): 11 s on 4 vCPUs (AMD EPYC).", "r²SCAN single point, 2 runs (12 atoms): 20 s (60 k-points, light settings) and 64 s (3×3×3 k-mesh, spin-polarised) on 4 vCPUs (AMD EPYC).", "r²SCAN single point, 2 runs (12 atoms, 60 k-points, spin-polarised, light settings): 17 to 28 s each on 16 vCPUs (AMD EPYC).", "r²SCAN relaxation, 2 runs (12 atoms): 12 s (150 k-points, 2 steps) and 24 s (72 k-points, 6 steps) on 16 vCPUs (AMD EPYC).", "r²SCAN single point with band energies (12 atoms, 72 k-points, bands at 138 k-points): 27 s on 16 vCPUs (AMD EPYC).", "r²SCAN single point with density of states (12 atoms, 36 k-points, 288-point k-mesh for the density of states): 21 s on 16 vCPUs (AMD EPYC).", "r²SCAN+SOC single point with density of states (12 atoms, 36 k-points, 288-point k-mesh for the density of states): 1.8 min on 16 vCPUs (AMD EPYC).", "Together these used 70 vCPU-minutes."]}}